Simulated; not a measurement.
{"formula": "BaNi(SO4)2", "space_group": "C2/m", "property": "band gap", "method": {"name": "HSE06, without phonons or spin–orbit coupling", "program": "dft", "known_error": "In our tests on 44 magnetic insulators of 3d metals, HSE06 missed the measured gap, mostly an edge of absorption, by 0.7 eV on average, and was usually too wide."}, "notes": ["Whether the gap is direct is judged in the zone of the magnetic cell, which is twice as large as the crystal's primitive cell and folds its bands.", "Excitations within a partly filled d shell can absorb light far below this gap.", "The remaining notes are on the crystal's structure and ground state.", "r²SCAN+U can choose the wrong magnetic order, or give one to a crystal that really has none."], "values": {"band_gap_eV": 5.75, "gap_type": "indirect", "least_direct_gap_eV": 5.79, "sizes_of_the_largest_moments_within_atomic_spheres_μB": {"Ni": 1.75}}, "structure": {"cell": {"a": 8.174, "b": 5.219, "c": 7.735, "beta": 95.56}, "sites": [["Ba", "2a", 0, 0, 0], ["Ni", "2c", 0, 0, 0.5], ["S", "4i", 0.375, 0, 0.7051], ["O", "4i", 0.2444, 0, 0.5641], ["O", "4i", 0.3157, 0, 0.8813], ["O", "8j", 0.02, 0.268, 0.3053]], "relaxed_in": "r²SCAN+U (U = 2.4 eV on Ni)", "starting_structure": "a calculated one from the Alexandria database"}, "ground_state": {"method": "r²SCAN+U", "program": "dft", "energy_above_hull_meV_per_atom": 16, "band_gap_eV": 4.48, "magnetic_order": "antiferromagnetic"}, "run_times": {"this_property": ["HSE06 single point (24 atoms, 16 k-points, spin-polarised): 44 s on 16 vCPUs (AMD EPYC)."]}}